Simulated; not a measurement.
{"formula": "Sr4Nb2O9", "space_group": "Immm", "property": "Bader charges", "method": {"name": "r²SCAN, with Bader's analysis of the density", "program": "our DFT code", "known_error": "In our tests on over 100 crystals, our DFT code's and VASP's mean charges of an element differed by 0.01 e in the median, and by about 0.3 e at most, in perchlorates, where our DFT code's match a calculation with all the electrons."}, "notes": ["Sites are numbered by element in the order of the structure's list, and are given only where an element's atoms differ by 0.05 e or more.", "A Bader charge is not an oxidation state: in a salt it's usually smaller, and in an alloy it also counts how the atoms share the space.", "Our own script averages the atoms' charges, and gives any maximum of the density on a bond between two like atoms of a non-metal or metalloid to those atoms.", "The remaining notes are on the crystal's structure and ground state.", "In a wide-gap oxide of Ti, V, Nb, Ta, Mo or W, the gap in r²SCAN is typically 0 to 15% below the measured edge of absorption, by our tests."], "caution": "The crystal's structure or ground state is in some doubt; see the notes after the results.", "values": {"mean_charges_e": {"Sr": 1.63, "Nb": 2.81, "O": -1.35}, "charges_of_unlike_sites_e": {"Sr1": 1.66, "Sr2": 1.59, "Sr3": 1.64}, "mean_basin_volumes_Å3": {"Sr": 17.7, "Nb": 9.0, "O": 15.3}}, "structure": {"cell": {"a": 5.892, "b": 8.229, "c": 18.664}, "sites": [["Sr", "4g", 0, 0.2354, 0], ["Sr", "4i", 0, 0, 0.172], ["Sr", "8l", 0, 0.2301, 0.3578], ["Nb", "2b", 0, 0.5, 0.5], ["Nb", "2c", 0.5, 0.5, 0], ["Nb", "4j", 0.5, 0, 0.3375], ["O", "4h", 0, 0.2475, 0.5], ["O", "8l", 0, 0.2758, 0.136], ["O", "8m", 0.2304, 0, 0.4246], ["O", "8m", 0.2509, 0, 0.2746], ["O", "8m", 0.2717, 0, 0.0753]], "relaxed_in": "r²SCAN", "starting_structure": "a calculated one from the Materials Project"}, "ground_state": {"method": "r²SCAN", "program": "our DFT code", "energy_above_hull_meV_per_atom": 67, "magnetic_order": "none"}, "notes_on_the_results": {"notes": ["The remaining notes are on the crystal's structure and ground state.", "The crystal lies 67 meV per atom above another structure of this formula, one from the Materials Project in space group P6_3/m."]}, "run_times": {"this_property": ["Our DFT code, r²SCAN single point with Bader charges (30 atoms, 96 k-points): 22 s on 16 vCPUs (AMD EPYC)."]}}